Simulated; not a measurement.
{"formula": "CaYBi", "space_group": "I4/mmm", "property": "optical response and colour of a metal", "method": {"name": "r²SCAN+rVV10", "program": "dft", "known_error": "In our tests on 21 metals, its reflectance near 633 nm missed the measured one by 4 percentage points in the median, but by 19 to 28 in copper, TiN and AuAl₂, and in an earlier test by 38 in VN."}, "notes": ["The spectrum is that of independent particles, without local fields or spin–orbit coupling. The free electrons' damping isn't calculated, but taken as 0.1 eV. The transitions between bands are smeared by 0.1 eV, and their lifetimes, which would smooth peaks and dips, are left out.", "A reflectance is a flat surface's at normal incidence, and the colour is that of its mirror reflection in daylight. They and ε are means over polarisations. The film is free-standing and has that mean ε, and the sunlight is AM1.5G. The sphere is far smaller than the wavelength, and a value for a range is a mean over photon energy.", "These are the figures of the magnetic order that is given, and can change much with that order. The plasma energy and colour can be far off if the moments are false.", "The lowest plasmon is taken as the first energy at which ε₁ rises through zero with an ε₂ under 2, or under 5 if that zero is sharp. The strongest peak of energy loss can lie far higher. Over 8 eV ε₁ often grazes zero, so the plasmon can be many eV wide, and another zero could have counted. Its energy hasn't been tested against measurement.", "The remaining notes are on the crystal's structure and ground state.", "r²SCAN+rVV10 can give a metal moments that are too large, or that the real one lacks, and can choose the wrong order."], "caution": "The crystal's structure or ground state is in some doubt; see the notes after the results.", "values": {"unscreened_plasma_energy_of_free_electrons_eV": 2.68, "least_unscreened_plasma_energy_over_polarisations_eV": 1.03, "polarisation_of_plasmon_and_onset": "across c", "lowest_plasmon_eV": 12.47, "interband_onset_eV": null, "reflectance_percent": {"450 nm": 41, "550 nm": 37, "633 nm": 31, "650 nm": 31}, "permittivity_at_633_nm": {"ε1": 10, "ε2": 5.7}, "interband_ε2": {"0.5 eV": 7.5, "0.75 eV": 5.5, "1 eV": 6.9, "1.25 eV": 7.0, "1.5 eV": 6.0, "2 eV": 5.8, "3 eV": 13, "5 eV": 9.0}, "colour_CIELAB": {"L*": 67, "a*": -3, "b*": -6, "C*": 7}, "sunlight_absorbed_by_an_opaque_piece_percent": 64, "daylight_through_a_10_nm_film_percent": 41, "width_of_hyperbolic_range_eV": 0.39, "absorption_of_a_small_sphere_in_water_um2_per_um3": {"400 to 700 nm": 9.5, "700 to 1350 nm": 7.2}, "mean_interband_ε2_from_800_to_2500_nm": 6.4}, "structure": {"cell": {"a": 4.744, "c": 16.9}, "sites": [["Ca", "4e", 0, 0, 0.1729], ["Y", "4c", 0, 0.5, 0], ["Bi", "4e", 0, 0, 0.3646]], "relaxed_in": "r²SCAN+rVV10", "starting_structure": "a guess, made by putting other elements into a structure that a learned potential had relaxed, and scaling its cell"}, "ground_state": {"method": "r²SCAN+rVV10", "program": "dft", "energy_above_hull_meV_per_atom": 25, "magnetic_order": "ferromagnetic", "kind_of_order_is_decided_in_this_method": false}, "notes_on_the_results": {"notes": ["The free electrons' plasma energy is 2.68 eV (3.2 across c and 1.0 along c). The plasmon is given for light polarised across c, where the crystal conducts best. That polarisation's ε₁ first rises through zero at 0.94 eV, but with an ε₂ of 8.1 that is too damped to count as a plasmon. The lowest zero that is sharp, or has little loss, is the plasmon at 12.47 eV.", "Up to 8 eV, the mean ε₂ of the transitions between bands has local peaks of 6.9 at 1.2 eV and 13 at 2.9 eV. For light polarised across c, the ε₂ of the transitions between bands is already over 1 at 0.3 eV, the lowest energy that is looked at, so no onset is given. A clear window, in which it stays under 1 just above the plasmon, is looked for only where the plasmon lies under 5 eV.", "At 633 nm, depending on the polarisation, it reflects 30% across c and 34% along c, a contrast of 3 points by the unrounded values.", "Between 0.5 and 5 eV, a small sphere of it in water absorbs with its most prominent peak at 1.15 eV, where its cross-section for each volume is 8.0 μm² per μm³ and ε is 2.1 + 6.9i for the polarisation that absorbs most. By 5 eV that cross-section has risen further, to 57. The sphere's plasmon needs ε₁ near −3.5 and a small ε₂.", "From 0.31 eV to 0.70 eV the crystal is hyperbolic: ε₁ is negative for one polarisation and positive for another, and in both larger in size than ε₂. The loss matters least at 0.48 eV, where ε is −33 + 19i across c and 11 + 4.3i along c. Its lower end is set by the positive ε₁, and just beyond it ε is 6.2 + 6.7i along c. Its upper end is set by the negative ε₁, and just beyond it ε is −8.5 + 8.8i across c.", "The remaining notes are on the crystal's structure and ground state.", "The magnetic order is undecided, since the lowest states are too close to rank with confidence."]}, "run_times": {"this_property": ["r²SCAN+rVV10 single point with independent-particle optics (6 atoms, 512 k-points, 110 bands, k·p interpolation between the k-points, spin-polarised): 1.9 min on 4 vCPUs (AMD EPYC)."]}}